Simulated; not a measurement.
{"formula": "La3InN", "space_group": "Pm-3m", "property": "electron–phonon coupling and superconductivity", "method": {"name": "Harmonic phonons and their coupling to the electrons by linear response in r²SCAN, without spin–orbit coupling, and then the isotropic Eliashberg equations, with an assumed μ* of 0.13, the conventional value (arXiv:cond-mat/9604124), which we take at the phonons' root mean square energy", "program": "dft", "known_error": "In our tests on 39 superconductors it gave 0.3 to 5.5 times the measured transition temperature, and typically 1.3 times, on 20 its λ was typically 1.5 times the value inferred from experiment, and a few metals that hardly superconduct, or don't, got transitions of up to 12 K."}, "notes": ["The mesh of phonons stands for a supercell 15 Å wide. The electrons' smearing of 0.4 eV, with which the phonons were calculated, can hide a weak charge-density wave. For the sums over the Fermi surface, the phonons and their coupling were interpolated onto a much denser mesh.", "A transition temperature of zero means that none was found down to 0.1 K."], "caution": "Some of these results are doubtful; see the notes after them.", "values": {"electron_phonon_coupling_lambda": 0.33, "lambda_by_the_element_that_moves": {"La": 0.21, "In": 0.05, "N": 0.06}, "three_lowest_branches_share_of_lambda_percent": 15, "most_strongly_coupled_share_of_the_zone_that_gives_half_of_lambda_percent": 44, "superconducting_temperature_K": 0.0, "superconducting_temperature_at_other_mu_star_K": {"0.10": 0.14, "0.16": 0}, "superconducting_temperature_anisotropic_K": 0.0, "sommerfeld_coefficient_with_phonon_enhancement_mJ_per_K2_per_mol_of_formula_units": 6.9, "states_of_both_spins_at_fermi_level_per_eV_per_atom": 0.44, "plasma_energy_eV": 3.1, "root_mean_square_fermi_speed_1e6_m_per_s": 0.47, "coupling_weighted_logarithmic_mean_phonon_energy_meV": 14, "coupling_weighted_root_mean_square_phonon_energy_meV": 20, "lambda_times_mean_square_phonon_energy_meV2": 130, "phonon_energy_below_which_half_of_lambda_lies_meV": 12, "highest_phonon_energy_meV": 44}, "structure": {"cell": {"a": 5.118}, "sites": [["La", "3c", 0, 0.5, 0.5], ["In", "1a", 0, 0, 0], ["N", "1b", 0.5, 0.5, 0.5]], "relaxed_in": "r²SCAN+rVV10", "starting_structure": "a measured one from the Crystallography Open Database"}, "ground_state": {"method": "r²SCAN+rVV10", "program": "dft", "energy_above_hull_meV_per_atom": 0, "magnetic_order": "none"}, "notes_on_the_results": {"notes": ["The values aren't for the structure given, but for the one to which it relaxes again in r²SCAN without dispersion forces, where its volume is 1.3% larger.", "With an eighth of the points on the mesh for the Fermi surface, λ comes out 10% lower. That is usually mostly the coarser mesh's own error, and no error bar. The full mesh's density of states is within 3% of the converged one. The phonons' own mesh wasn't refined. The phonons were calculated directly at none of the wavevectors that would double the primitive cell, so an instability there could be missed."]}, "run_times": {"this_property": ["r²SCAN single point, 2 runs (5 atoms): 5 s (5×5×5 k-mesh) and 8 s (686 k-points) on 4 vCPUs (AMD EPYC).", "r²SCAN relaxation (5 atoms, 250 k-points, 4 steps): 7 s on 4 vCPUs (AMD EPYC).", "r²SCAN DFPT electron–phonon coupling with its ground state, Boltzmann resistivity and Eliashberg equations (5 atoms, 6×6×6 k-mesh, 3×3×3 q-mesh, 16×16×16 fine k- and q-mesh): 22 min on 16 vCPUs (AMD EPYC).", "Together these used 6.0 vCPU-hours."]}}